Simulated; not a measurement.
{"formula": "Sc2CrCo3", "space_group": "P6_3/mmc", "property": "magnetocrystalline anisotropy and orbital moments", "method": {"name": "r²SCAN with spin–orbit coupling, in the projected form, by second variation, summed by tetrahedra, without the spins' canting", "program": "dft", "known_error": "On 20 ferromagnetic metals in our tests, given their measured structures and orders, it had the measured easy direction for 16 and the anisotropy constant within a factor of two for 10, but another order can reverse its sign. r²SCAN has no unique form for spins that can tilt. On 60 random magnets with small cells, in the DFT code but with smearing, older PAW data and coarser k-meshes, the spin–orbit part in its multicollinear form, which we trust less, differed from the projected form's by a median of 21%, and had the other sign for 6."}, "notes": ["The anisotropy field is 2K/M, the magnetic hardness is √(K/μ₀M²), and the bound on the energy product is for a coercivity as large as that field.", "The anisotropy is for 0 K, and includes the dipolar energy. We haven't tested the orbital moments against measurements.", "The remaining notes are on the crystal's structure and ground state.", "r²SCAN puts the magnetic metals Cr, Fe and Co too low in energy beside many of their compounds, so one that has been made can seem unstable, most of all where that element is among its competing phases.", "A non-collinear magnetic order, of which none was calculated, may be lower.", "r²SCAN can give a metal moments that are too large, or that the real one lacks, and can choose the wrong order."], "caution": "The crystal's structure or ground state is in some doubt; see the notes after the results.", "structure": {"cell": {"a": 4.899, "c": 8.361}, "sites": [["Sc", "4f", "1/3", "2/3", 0.0707], ["Cr", "2a", 0, 0, 0], ["Co", "6h", 0.8295, 0.659, 0.25]], "relaxed_in": "r²SCAN", "starting_structure": "a calculated one from the Alexandria database"}, "values": {"anisotropy_constant_MJ_per_m3": 0.5, "anisotropy_energy_meV_per_magnetic_atom": 0.068, "easy_axis": "c", "direction_is_clear_of_the_k_point_error": true, "anisotropy_field_T": 2.8, "magnetic_hardness_parameter": 1.74, "bound_on_the_energy_product_kJ_per_m3": 41, "spin_magnetisation_T": 0.46, "orbital_moments_μB": {"spins along c": {"Sc": -0.005, "Cr": -0.019, "Co": 0.072}, "spins along a": {"Sc": -0.011, "Cr": -0.013, "Co": 0.065}}}, "ground_state": {"method": "r²SCAN", "program": "dft", "energy_above_hull_meV_per_atom": 114, "magnetic_order": "ferrimagnetic"}, "notes_on_the_results": {"notes": ["In the calculated order, spins are parallel out to 2.51 Å, and opposed in half of the Co–Cr pairs at 2.54 Å. The real crystal's pattern can be another.", "Spin–orbit coupling is added to the collinear state by second variation. In r²SCAN the spin moments within atomic spheres are Sc −0.19 and −0.26; Cr 2.82 and −2.96; Co 1.53 μB. The magnetic atoms are taken to be those of Cr and Co.", "The easy axis is c. Spins at right angles to it, along a, cost 0.068 meV per magnetic atom more, so K = 0.50 MJ/m³, to within about 0.02 from the k-points and how they are summed.", "In meV per magnetic atom, the energy along a less that along c is made of +0.097 from spin–orbit coupling in second variation with smearing, −0.004 from removing the smearing and −0.024 from the dipolar fields between the atoms (without a sample's shape). Half the change in each element's spin–orbit energy is Sc −0.003, Cr −0.013, Co +0.112. That splits what two elements cause together equally between them, and would add up to the first part if second order were exact.", "Orbital moments are means over a site's atoms, projected on orthogonalised (Löwdin) atomic orbitals, in second variation, and positive where parallel to the atom's spin.", "The dipolar part is summed over the spin density of the run without spin–orbit coupling. It leaves out each atom's field on itself, taking an atom to be all the points that lie nearest to it. With touching spheres as the atoms, it would be −0.025 meV per magnetic atom, in place of −0.024.", "In its projected form, r²SCAN sees the spin density only along the direction that is being tested, so a tilt of the spins away from that direction has no exchange field. Symmetry lets the spins cant when they lie along some of these directions. The projected form leaves out the energy of that canting, which can exceed the whole anisotropy, and reverse its sign.", "The finest k-mesh has 2,304 points. The directions' energies are summed on it by tetrahedra, which have no smearing but converge more slowly with the k-mesh. The density, the spin and orbital moments and the elements' shares have a Gaussian smearing of 0.1 eV. The PAW data and the cutoff, of 561 eV, are the defaults of the DFT code.", "The remaining notes are on the crystal's structure and ground state.", "In its magnetic order, a distortion shifts atoms by up to 0.01 Å, which is averaged out in the structure that is given."]}, "run_times": {"this_property": ["r²SCAN single point (12 atoms, 288 k-points, spin-polarised): 54 s on 4 vCPUs (Intel Xeon).", "NumPy and SciPy, dipolar sum over the spin density: 8 s on 4 vCPUs (Intel Xeon).", "r²SCAN single point with force-theorem magnetic anisotropy, continued from the converged state (12 atoms, 288 k-points, 2,304-point k-mesh for the non-self-consistent bands, spin-polarised): 6.3 min on 4 vCPUs (Intel Xeon).", "Together these used 29 vCPU-minutes."]}}